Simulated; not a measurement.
{"formula": "La2Zn3InGa4", "space_group": "P-4m2", "property": "optical response and colour of a metal", "method": {"name": "r²SCAN", "program": "dft", "known_error": "In our tests on 21 metals, its reflectance near 633 nm missed the measured one by 4 percentage points in the median, but by 19 to 28 in copper, TiN and AuAl₂, and in an earlier test by 38 in VN."}, "notes": ["The spectrum is that of independent particles, without local fields or spin–orbit coupling. The free electrons' damping isn't calculated, but taken as 0.1 eV. The transitions between bands are smeared by 0.1 eV, and their lifetimes, which would smooth peaks and dips, are left out.", "A reflectance is a flat surface's at normal incidence, and the colour is that of its mirror reflection in daylight. They and ε are means over polarisations. The film is free-standing and has that mean ε, and the sunlight is AM1.5G. The sphere is far smaller than the wavelength, and a value for a range is a mean over photon energy. The dip is the lowest clear local minimum from 390 to 750 nm, and its place is only rough.", "r²SCAN misplaces the f levels of La, so the transitions from or to them are unreliable.", "The lowest plasmon is taken as the first energy at which ε₁ rises through zero with an ε₂ under 2, or under 5 if that zero is sharp. The strongest peak of energy loss can lie far higher. Over 8 eV ε₁ often grazes zero, so the plasmon can be many eV wide, and another zero could have counted. Its energy hasn't been tested against measurement."], "values": {"unscreened_plasma_energy_of_free_electrons_eV": 4.05, "least_unscreened_plasma_energy_over_polarisations_eV": 2.78, "polarisation_of_plasmon_and_onset": "across c", "lowest_plasmon_eV": 13.13, "interband_onset_eV": null, "reflectance_percent": {"450 nm": 59, "550 nm": 58, "633 nm": 58, "650 nm": 57}, "permittivity_at_633_nm": {"ε1": 2.2, "ε2": 28}, "dip_in_reflectance": {"wavelength_nm": 500, "reflectance_percent": 56}, "interband_ε2": {"0.5 eV": 43, "0.75 eV": 41, "1 eV": 36, "1.25 eV": 32, "1.5 eV": 27, "2 eV": 28, "3 eV": 19, "5 eV": 7.9}, "colour_CIELAB": {"L*": 81, "a*": 1, "b*": -1, "C*": 1}, "sunlight_absorbed_by_an_opaque_piece_percent": 40, "daylight_through_a_10_nm_film_percent": 17, "width_of_hyperbolic_range_eV": 0.0, "absorption_of_a_small_sphere_in_water_um2_per_um3": {"400 to 700 nm": 11, "700 to 1350 nm": 4.6}, "mean_interband_ε2_from_800_to_2500_nm": 36}, "structure": {"cell": {"a": 4.34, "c": 10.836}, "sites": [["La", "2g", 0, 0.5, 0.2591], ["Zn", "1a", 0, 0, 0], ["Zn", "2g", 0, 0.5, 0.6269], ["In", "1b", 0.5, 0.5, 0], ["Ga", "1c", 0.5, 0.5, 0.5], ["Ga", "1d", 0, 0, 0.5], ["Ga", "2g", 0, 0.5, 0.8524]], "relaxed_in": "r²SCAN", "starting_structure": "a calculated one from the Alexandria database"}, "ground_state": {"method": "r²SCAN", "program": "dft", "energy_above_hull_meV_per_atom": 13, "magnetic_order": "none"}, "notes_on_the_results": {"notes": ["The free electrons' plasma energy is 4.05 eV (4.6 across c and 2.8 along c). The plasmon is given for light polarised across c, where the crystal conducts best. That polarisation's ε₁ first rises through zero at 1.43 eV, but with an ε₂ of 25 that is too damped to count as a plasmon. The lowest zero that is sharp, or has little loss, is the plasmon at 13.13 eV.", "For light polarised across c, the ε₂ of the transitions between bands is already over 1 at 0.3 eV, the lowest energy that is looked at, so no onset is given. A clear window, in which it stays under 1 just above the plasmon, is looked for only where the plasmon lies under 5 eV.", "At 633 nm, by axis, ε is 3.8 + 29i across c and −1.1 + 26i along c.", "The absorption of a small sphere of it in water has no strong, clear peak between 0.5 and 5 eV, but rises to 61 μm² per μm³ by 5 eV. The sphere's plasmon needs ε₁ near −3.5 and a small ε₂.", "From 0.49 eV to 1.43 eV, ε₁ is negative for one polarisation and positive for another, and that is the widest of several such stretches. But to count as hyperbolic it has to be larger in size than ε₂ in both, and no such range is 0.05 eV wide. Within that stretch it comes nearest at 0.60 eV, where ε is −34 + 59i across c and 15 + 47i along c."]}, "run_times": {"this_property": ["r²SCAN single point with independent-particle optics (10 atoms, 294 k-points, 147-point k-mesh for the optics, 145 bands, k·p interpolation between the k-points): 2.2 min on 4 vCPUs (AMD EPYC)."]}}